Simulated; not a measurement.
{"formula": "KB3H8", "space_group": "Cmcm", "property": "phonon spectrum", "method": {"name": "harmonic phonons by finite displacements in r²SCAN", "program": "Our DFT code for the forces and phonopy 4.13 for the interpolation, with our own scripts for the force constants and sums", "known_error": "In our tests of r²SCAN, 11 of 136 crystals with a measured structure had an imaginary mode, and in 7 crystals whose lowest mode was at 20i to 73i cm⁻¹, VASP's lay within 9 cm⁻¹ of it."}, "notes": ["The force constants are from frozen waves at 6 distinct wavevectors, on a superlattice that is at least 10 Å across.", "The LO–TO splitting is from Born charges and ε∞ found by perturbation theory in our DFT code with r²SCAN.", "The optical frequencies at Γ are without the shift of the longitudinal modes.", "The zone's boundary is listed only where a wave doubles the cell.", "The dispersion's lines are in the reciprocal axes of the conventional cell, and run from Γ up to the wave that doubles the primitive cell. A point with * is interpolated, which is least sure for the lowest branches, and can make a real mode imaginary. At ζ = 0 the longitudinal modes have their shift for that direction. A mode with * that lies below the lowest calculated one may be the interpolation's own error.", "A negative frequency is an imaginary one.", "Wavevectors q are in the reciprocal axes of the conventional cell.", "The remaining notes are on the crystal's structure and ground state.", "The gap in r²SCAN is typically 20 to 30% too narrow, by our tests."], "caution": "Some of these results are doubtful; see the notes after them.", "values": {"has_imaginary_modes": true, "most_imaginary_frequency_cm-1": -26, "most_imaginary_at": "q = (1, 0, 0)", "highest_frequency_cm-1": 2572, "optical_frequencies_at_gamma_cm-1": [-26, -23, 74, 86, 95, 125, 130, 134, 142, 142, 146, 166, 172, 186, 198, 212, 244, 432, 436, 593, 594, 603, 627, 740, 747, 750, 752, 821, 828, 832, 840, 853, 855, 913, 916, 981, 984, 1017, 1029, 1039, 1039, 1124, 1128, 1195, 1205, 1206, 1207, 1231, 1233, 1270, 1276, 1413, 1414, 2219, 2221, 2241, 2243, 2463, 2466, 2477, 2479, 2511, 2513, 2520, 2524, 2527, 2530, 2559, 2560], "highest_longitudinal_frequency_at_gamma_cm-1": 2571, "frequencies_at_zone_boundary_cm-1": {"q = (1, 0, 0)": [-26, 37, 40, 69, 72, 75, 86, 93, 99, 106, 112, 142, 148, 149, 150, 155, 184, 184, 186, 260, 422, 441, 597, 597, 612, 618, 739, 745, 748, 750, 823, 829, 834, 834, 850, 853, 911, 913, 992, 996, 1028, 1031, 1032, 1039, 1117, 1128, 1197, 1200, 1212, 1215, 1230, 1235, 1270, 1270, 1411, 1415, 2220, 2220, 2242, 2247, 2468, 2471, 2480, 2482, 2510, 2511, 2512, 2512, 2532, 2538, 2564, 2572], "q = (0, 0, 1/2)": [-23, -23, 50, 50, 65, 65, 100, 100, 124, 124, 135, 135, 141, 141, 178, 178, 189, 189, 231, 231, 434, 434, 594, 594, 628, 628, 745, 745, 750, 750, 824, 824, 837, 837, 854, 854, 915, 915, 983, 983, 1028, 1028, 1039, 1039, 1126, 1126, 1203, 1203, 1207, 1207, 1232, 1232, 1276, 1276, 1413, 1413, 2220, 2220, 2242, 2242, 2468, 2468, 2478, 2478, 2512, 2512, 2521, 2521, 2529, 2529, 2560, 2560], "q = (1/2, 1/2, 0)": [27, 48, 49, 66, 71, 85, 96, 98, 99, 108, 125, 143, 152, 155, 159, 161, 170, 187, 226, 240, 434, 436, 595, 596, 613, 616, 744, 745, 746, 750, 822, 828, 835, 835, 851, 854, 912, 917, 986, 989, 1025, 1029, 1036, 1039, 1122, 1126, 1197, 1202, 1210, 1211, 1232, 1232, 1271, 1272, 1413, 1413, 2220, 2220, 2243, 2245, 2466, 2472, 2476, 2477, 2509, 2510, 2521, 2526, 2530, 2537, 2562, 2567], "q = (1, 0, 1/2)": [32, 32, 69, 69, 76, 76, 98, 98, 109, 109, 129, 129, 141, 141, 151, 151, 166, 166, 236, 236, 432, 432, 597, 597, 617, 617, 744, 744, 746, 746, 826, 826, 834, 834, 851, 851, 912, 912, 994, 994, 1030, 1030, 1035, 1035, 1123, 1123, 1199, 1199, 1214, 1214, 1232, 1232, 1270, 1270, 1413, 1413, 2220, 2220, 2245, 2245, 2470, 2470, 2481, 2481, 2511, 2511, 2512, 2512, 2535, 2535, 2568, 2568], "q = (1/2, 1/2, 1/2)": [43, 43, 68, 68, 85, 85, 97, 97, 105, 105, 121, 121, 150, 150, 161, 161, 192, 192, 230, 230, 434, 434, 595, 595, 617, 617, 744, 744, 748, 748, 825, 825, 835, 835, 852, 852, 914, 914, 988, 988, 1027, 1027, 1038, 1038, 1125, 1125, 1199, 1199, 1210, 1210, 1232, 1232, 1272, 1272, 1413, 1413, 2220, 2220, 2244, 2244, 2469, 2469, 2476, 2476, 2509, 2509, 2523, 2523, 2534, 2534, 2564, 2564]}, "dispersion_cm-1": {"(ζ, 0, 0)": {"ζ = 0": [-23, 0, 0, 0, 74, 86, 95, 104, 125, 130, 134, 142, 144, 146, 166, 172, 186, 198, 212, 244, 436, 442, 593, 595, 603, 627, 740, 747, 750, 754, 821, 828, 832, 840, 853, 855, 913, 916, 981, 984, 1017, 1029, 1039, 1040, 1124, 1128, 1195, 1205, 1206, 1207, 1231, 1233, 1270, 1276, 1413, 1414, 2219, 2221, 2241, 2243, 2463, 2466, 2477, 2479, 2511, 2513, 2520, 2527, 2530, 2539, 2559, 2571], "ζ = 1/2*": [38, 40, 59, 61, 62, 78, 100, 107, 119, 123, 131, 138, 141, 143, 149, 164, 174, 180, 232, 236, 431, 443, 595, 595, 608, 622, 744, 745, 745, 752, 821, 828, 834, 836, 851, 854, 912, 915, 988, 988, 1024, 1029, 1036, 1039, 1123, 1126, 1197, 1202, 1209, 1210, 1231, 1232, 1269, 1273, 1413, 1414, 2220, 2220, 2242, 2245, 2466, 2471, 2473, 2480, 2509, 2510, 2520, 2528, 2530, 2537, 2562, 2571], "ζ = 1": [-26, 37, 40, 69, 72, 75, 86, 93, 99, 106, 112, 142, 148, 149, 150, 155, 184, 184, 186, 260, 422, 441, 597, 597, 612, 618, 739, 745, 748, 750, 823, 829, 834, 834, 850, 853, 911, 913, 992, 996, 1028, 1031, 1032, 1039, 1117, 1128, 1197, 1200, 1212, 1215, 1230, 1235, 1270, 1270, 1411, 1415, 2220, 2220, 2242, 2247, 2468, 2471, 2480, 2482, 2510, 2511, 2512, 2512, 2532, 2538, 2564, 2572]}, "(0, ζ, 0)": {"ζ = 0": [-26, -23, 0, 0, 0, 74, 86, 95, 130, 134, 142, 142, 146, 166, 167, 172, 186, 198, 212, 244, 432, 436, 593, 595, 603, 627, 740, 747, 750, 752, 821, 828, 832, 840, 854, 855, 913, 915, 981, 984, 1017, 1029, 1039, 1039, 1124, 1128, 1195, 1206, 1207, 1215, 1231, 1233, 1270, 1276, 1413, 1414, 2219, 2221, 2243, 2246, 2463, 2477, 2479, 2480, 2511, 2516, 2520, 2524, 2527, 2530, 2559, 2560], "ζ = 1/4*": [-34, -13, 24, 40, 51, 82, 83, 104, 123, 135, 138, 139, 142, 161, 164, 165, 186, 195, 207, 246, 430, 436, 594, 596, 605, 624, 740, 747, 750, 751, 821, 828, 833, 839, 854, 855, 914, 915, 983, 986, 1019, 1029, 1038, 1040, 1123, 1129, 1195, 1205, 1208, 1215, 1232, 1233, 1270, 1275, 1413, 1414, 2219, 2221, 2243, 2246, 2464, 2477, 2478, 2480, 2511, 2515, 2518, 2521, 2529, 2531, 2560, 2562], "ζ = 1/2*": [-32, 20, 47, 62, 71, 86, 95, 111, 121, 124, 132, 132, 143, 144, 147, 159, 185, 189, 197, 252, 426, 438, 595, 597, 610, 619, 739, 747, 748, 750, 822, 828, 833, 837, 852, 854, 912, 916, 987, 990, 1023, 1029, 1035, 1040, 1120, 1129, 1196, 1203, 1210, 1213, 1233, 1234, 1270, 1273, 1412, 1414, 2220, 2220, 2243, 2246, 2465, 2475, 2478, 2481, 2511, 2514, 2515, 2516, 2532, 2533, 2562, 2567], "ζ = 1": [-26, 37, 40, 69, 72, 75, 86, 93, 99, 106, 112, 142, 148, 149, 150, 155, 184, 184, 186, 260, 422, 441, 597, 597, 612, 618, 739, 745, 748, 750, 823, 829, 834, 834, 850, 853, 911, 913, 992, 996, 1028, 1031, 1032, 1039, 1117, 1128, 1197, 1200, 1212, 1215, 1230, 1235, 1270, 1270, 1411, 1415, 2220, 2220, 2242, 2247, 2468, 2471, 2480, 2482, 2510, 2511, 2512, 2512, 2532, 2538, 2564, 2572]}, "(0, 0, ζ)": {"ζ = 0": [-26, -23, 0, 0, 0, 74, 86, 95, 125, 134, 142, 142, 146, 146, 172, 186, 187, 198, 212, 244, 432, 436, 593, 595, 627, 629, 740, 747, 750, 752, 821, 828, 834, 840, 853, 855, 913, 915, 981, 984, 1026, 1029, 1039, 1039, 1124, 1128, 1202, 1205, 1206, 1207, 1231, 1233, 1276, 1276, 1413, 1414, 2220, 2221, 2241, 2243, 2466, 2469, 2477, 2479, 2511, 2513, 2520, 2524, 2527, 2530, 2559, 2560], "ζ = 1/4*": [-24, -19, 27, 30, 54, 70, 87, 100, 126, 128, 137, 142, 144, 145, 174, 183, 186, 195, 219, 241, 433, 436, 593, 594, 627, 629, 741, 748, 748, 751, 822, 827, 835, 839, 853, 855, 914, 915, 982, 984, 1027, 1028, 1039, 1039, 1125, 1128, 1202, 1204, 1206, 1207, 1231, 1233, 1276, 1276, 1413, 1414, 2220, 2220, 2241, 2243, 2467, 2469, 2477, 2479, 2512, 2513, 2521, 2523, 2528, 2530, 2559, 2560], "ζ = 1/2": [-23, -23, 50, 50, 65, 65, 100, 100, 124, 124, 135, 135, 141, 141, 178, 178, 189, 189, 231, 231, 434, 434, 594, 594, 628, 628, 745, 745, 750, 750, 824, 824, 837, 837, 854, 854, 915, 915, 983, 983, 1028, 1028, 1039, 1039, 1126, 1126, 1203, 1203, 1207, 1207, 1232, 1232, 1276, 1276, 1413, 1413, 2220, 2220, 2242, 2242, 2468, 2468, 2478, 2478, 2512, 2512, 2521, 2521, 2529, 2529, 2560, 2560]}}, "density_of_states": {"bin_width_cm-1": 200, "percent_of_modes": [25, 3, 6, 8, 14, 10, 10, 3, 0, 0, 0, 6, 17], "percent_imaginary": 0.4}, "mean_frequency_cm-1": null, "zero_point_energy_meV_per_atom": null, "vibrational_entropy_J_per_K_mol_atoms": null, "isochoric_heat_capacity_J_per_K_mol_atoms": null}, "structure": {"cell": {"a": 7.243, "b": 7.974, "c": 8.046}, "sites": [["K", "4c", 0, 0.1657, 0.25], ["B", "4c", 0, 0.5912, 0.25], ["B", "8f", 0, 0.2172, 0.6383], ["H", "8f", 0, 0.3612, 0.5738], ["H", "8g", 0.1397, 0.5097, 0.25], ["H", "16h", 0.1408, 0.1552, 0.5872]], "relaxed_in": "r²SCAN", "starting_structure": "a measured one from the Crystallography Open Database"}, "ground_state": {"method": "r²SCAN", "program": "our DFT code", "energy_above_hull_meV_per_atom": 56, "magnetic_order": "none"}, "notes_on_the_results": {"notes": ["There are imaginary modes at 3 of the 6 wavevectors that were calculated. The lowest calculated mode is 26i cm⁻¹ at the zone-boundary point q = (1, 0, 0). It has 62% of its kinetic energy on K, 23% on B and 15% on H, and moves the atoms mostly along a. H moves furthest. So the crystal would distort at 0 K, unless zero-point motion prevents it. Heat can make such a structure stable, which harmonic phonons can't show.", "The sums over the modes don't count as values, since they need every mode to be real. With every imaginary mode, which is 0.4% of all, taken as a real one of the same size, the sums over the zone give a mean frequency of 1051 cm⁻¹, a zero-point energy of 195.5 meV per atom, and at 298 K an entropy of 12.9 and a heat capacity of 10.0 J/(K·mol of atoms). The lowest gap in the spectrum runs from 260 to 422 cm⁻¹.", "The remaining notes are on the crystal's structure and ground state.", "Its volume ends 6% smaller than in the measured structure from which it began, which is beyond the usual error."]}, "run_times": {"this_property": ["Our DFT code, r²SCAN single point (24 atoms, 64 k-points): 12 s on 4 vCPUs (Intel Xeon).", "Our DFT code, r²SCAN single point, 97 runs: from 3 s (24 atoms, 64 k-points) to 29 s (48 atoms, 32 k-points) on 16 vCPUs, summing to 19 min.", "Our DFT code, r²SCAN DFPT permittivity and Born charges with their ground state (24 atoms, 48 k-points, further k-points of its own for the field's response): 19 s on 16 vCPUs (Intel Xeon).", "phonopy, phonon spectrum and thermal properties from given force constants (24 atoms): 17 s on 4 vCPUs (Intel Xeon).", "phonopy, phonon density of states from given force constants (24 atoms): 5 s on 4 vCPUs (Intel Xeon).", "phonopy, phonon dispersion from given force constants (24 atoms): 2 s on 4 vCPUs (Intel Xeon).", "Together these used 5.2 vCPU-hours."]}}